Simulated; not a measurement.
{"formula": "Mn2AmCmO6", "space_group": "Pmn2_1", "property": "magnetic ground state among collinear orders", "method": {"name": "r²SCAN+U (U = 1.7 eV on Mn)", "program": "dft", "known_error": "On oxides and halides with a U in our tests, it told rightly whether a magnet has a net moment or is an antiferromagnet in 158 of 184, missed measured ordered moments by 0.3 μB on average, and gave an order to 10 of 11 that really have none."}, "notes": ["The moments are spins alone, and a site's is that within a sphere whose radius is about 0.4 of its atom's shortest bond.", "A label such as O3 counts that element's sites, in the structure's order.", "The values with spin–orbit coupling rest on a further run, with no atom moved and the spins started along c. All the others leave it out.", "Nearly all the compounds of Am and Cm from which the hull is built are copies of like elements' compounds, so a missing competing phase is likelier than usual.", "A partly filled 5f shell has several states in r²SCAN, and a calculation can end in one that is up to 0.1 eV per atom above the lowest, with another gap and another ranking of the magnetic orders. In our tests against measurement, r²SCAN bound trivalent americium too weakly, by about 0.8 eV for each Am atom, and tetravalent by 0.4. So it can make americium divalent where it really isn't.", "The moments on americium are the spins alone, without the orbital moment. In trivalent americium, the usual kind, the orbital moment cancels the spin, so americium may really have no moment.", "The fillings of the 5f orbitals in these states weren't compared, so some of the difference between them may not be a coupling of the spins."], "caution": "Some of these results are doubtful; see the notes after them.", "structure": {"cell": {"a": 7.534, "b": 5.879, "c": 5.403}, "sites": [["Mn", "4b", 0.2498, 0.2475, 0], ["Am", "2a", 0, 0.8192, 0.0105], ["Cm", "2a", 0, 0.3263, 0.4855], ["O", "2a", 0, 0.2244, 0.906], ["O", "2a", 0, 0.7235, 0.5933], ["O", "4b", 0.2043, 0.5727, 0.2103], ["O", "4b", 0.2055, 0.0739, 0.2941]], "relaxed_in": "r²SCAN+U (U = 1.7 eV on Mn)", "starting_structure": "a guess, made by putting other elements into another crystal's structure, with its cell estimated from like compounds, by learned potentials and a fit to DFT's volumes"}, "values": {"magnetic_order": "ferrimagnetic", "kind_of_order_is_decided_in_this_method": true, "net_moment_μB_per_formula_unit": 5.0, "magnetisation_T": 0.49, "site_moments_μB": {"Mn": -3.33, "Am": 5.39, "Cm": 6.39, "O3": -0.04, "O4": -0.05}, "spin_polarisation_at_fermi_level_percent": null, "with_spin_orbit": {"sizes_of_spin_moments_μB": {"Mn": 3.35, "Am": 5.17, "Cm": 6.21}, "net_spin_moment_μB_per_formula_unit": 4.57}, "without_it_on_the_same_k_points": {"sizes_of_spin_moments_μB": {"Mn": 3.33, "Am": 5.39, "Cm": 6.39}, "net_spin_moment_μB_per_formula_unit": 5.0}, "list_of_orders": [{"order": "the ground state's order (spins opposed in all of the Cm–Mn pairs at 3.16 Å, all of the Am–Mn pairs at 3.17 Å, none of the Mn–Mn pairs at 3.80 Å, none at 3.96 Å and none at 4.00 Å)", "energy_meV_per_magnetic_atom": -31}, {"order": "spins opposed in half of the Cm–Mn pairs at 3.16 Å, all of the Am–Mn pairs at 3.17 Å, none of the Mn–Mn pairs at 3.80 Å, none at 3.96 Å and none at 4.00 Å", "energy_meV_per_magnetic_atom": -26}, {"order": "spins opposed in all of the Cm–Mn pairs at 3.16 Å, half of the Am–Mn pairs at 3.17 Å, none of the Mn–Mn pairs at 3.80 Å, none at 3.96 Å and none at 4.00 Å", "energy_meV_per_magnetic_atom": -24}, {"order": "Am opposed to Mn and Cm (spins opposed in none of the Cm–Mn pairs at 3.16 Å, all of the Am–Mn pairs at 3.17 Å, none of the Mn–Mn pairs at 3.80 Å, none at 3.96 Å and none at 4.00 Å)", "energy_meV_per_magnetic_atom": -19.9}, {"order": "Cm opposed to Mn and Am (spins opposed in all of the Cm–Mn pairs at 3.16 Å, none of the Am–Mn pairs at 3.17 Å, none of the Mn–Mn pairs at 3.80 Å, none at 3.96 Å and none at 4.00 Å)", "energy_meV_per_magnetic_atom": -19.6}, {"order": "parallel spins", "energy_meV_per_magnetic_atom": 0}, {"order": "spins opposed in half of the Cm–Mn pairs at 3.16 Å, half of the Am–Mn pairs at 3.17 Å, all of the Mn–Mn pairs at 3.80 Å, all at 3.96 Å and all at 4.00 Å", "energy_meV_per_magnetic_atom": 18.5}]}, "ground_state": {"method": "r²SCAN+U", "program": "dft", "energy_above_hull_meV_per_atom": 9}, "notes_on_the_results": {"notes": ["By their coarse meshes of k-points, the list's energies can be several meV off.", "Spins are opposed in all of the Cm–Mn pairs at 3.14 Å and in all of the Am–Mn pairs at 3.14 Å. The pairs that O bridges at over 140° are Mn–O–Mn at 3.76 to 4.01 Å (147 to 149°), all parallel; Cm–O–Cm at 5.07 Å (155°), all parallel; and Am–O–Am at 5.10 Å (154°), all parallel.", "This is the lowest state found from 56 collinear starts. The list's distances and energies, per Mn or Am or Cm atom, are from rougher runs with fewer k-points, on the structure relaxed from parallel spins. With the two compared states relaxed and with the full k-points, this state lies 35 meV per Mn or Am or Cm atom below parallel spins. The list leaves out further states, from −16.4 up.", "The electrons with a U may settle in several states, and this is the lowest that a search found in this cell.", "It isn't a half-metal: the majority spin has a gap of 0.51 eV, but the bands that touch have opposite spins. r²SCAN puts the filled 5f levels of americium too high and the empty ones too low, which can close a gap, and then makes its magnetic order and spin polarisation unreliable.", "r²SCAN+U can leave a compound of trivalent Mn without a gap, and in another magnetic order, where the real one is an insulating antiferromagnet.", "The crystal comes out as a metal with its U, which suits insulators: a U favours moments, and an order of charges or orbitals that would open a gap can be missed.", "No value is given for the spin polarisation at the Fermi level, since the states vary too steeply with energy there for an average to describe them."]}}